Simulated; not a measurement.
{"step": "CH3NHCH2CH2N(CH3)CH3* → CH3N(CH3)CH2CH2NCH3* + H*", "face": "NiSi(111)", "about": "Part of a network of reactions for the thermal atomic layer deposition of NiSi on itself. The slab was cut from the crystal at rev-vdW-DF2's lattice (a = 5.156, b = 3.364, c = 5.600 Å), and is 8.2 Å thick, with its lowest 57% of atoms held and Ni and Si outermost. In rev-vdW-DF2 it had the lowest surface energy, by only 1 to 3%, of 39 endings of 9 low-index faces that aren't polar, each in its smallest cell, at chemical potentials midway between those of the film's equilibria with its two neighbouring solids. In rev-vdW-DF2's tests of this slab with Cl, CO and an adatom, a finer k-mesh than the energies' moved an energy of adsorption by up to 0.01 eV (0.8%), a wider cell (where the site was the same) by 0.009 eV (0.7%), and more held layers by 0.03 eV (2.3%), where the percentages are of those energies' mean size.", "method": "Plane-wave PAW DFT in our DFT code. rev-vdW-DF2 made the structures and vibrations, from starts that learned potentials proposed, and r²SCAN+rVV10, optB88-vdW and RPBE are single points on those structures. optB88-vdW is close kin to rev-vdW-DF2, so their agreement shows little, and RPBE has no dispersion, so it binds large fragments too weakly. A star marks what is adsorbed. Each fragment is alone in its cell on a clean face, where a film that grows is crowded and rough. Energies are electronic, with no zero-point energy unless they say so. The slab is Ni42Si48, with its lowest 51 atoms held, in a cell of 1.16 nm² by 25 Å, with a dipole correction. Its k-mesh is 2×2 shifted for structures and 3×3 shifted for energies, which are extrapolated from a Gaussian smearing of 0.2 eV. Each energy had a search for lower electronic states. rev-vdW-DF2's also tested for a magnet, and the other methods have spin only where it found one. Wavenumbers are with the slab held still, so by the reduced mass the stretch of a bond to one of its atoms is too low, by up to about half where that atom is much the lighter. Reactants and products are each at their lowest found, and apart, from runs that aren't among those timed here. Free molecules and solids were relaxed in rev-vdW-DF2 too, in cells and meshes of their own, and each method has one cutoff for them and the slab. Atoms count as bonded within 1.22 times the sum of their covalent radii plus 0.1 Å, and hollows of different stacking aren't told apart.", "search": "The learned potential PET-MAD began 18 scans and 40 guesses with the bonds half made, and refined the lowest, which it also tried at 24 other places. Another learned potential climbed from 32 copies of the lowest tops. DFT tried 3 of the lowest paths, and a lower one may exist. Moves between sites and conformers are taken to be faster than the step. One calculator jumped between all these structures, which is the likely cause of any warning on its trajectory's energy.", "known_errors": ["Against 15 barriers of small molecules on Ru, Rh, Ir and NiAl, derived from measurements (three are those of functionals that match molecular beams, one of them RPBE), the mean absolute error was 0.41 eV (46% of the mean size) in rev-vdW-DF2, 0.50 (55%) in r²SCAN+rVV10, 0.35 (39%) in optB88-vdW and 0.16 (18%) in RPBE. On average rev-vdW-DF2 put the 7 from the gas 0.56 eV (77%) too low, the 5 splittings on the surface 0.29 eV (31%) too low and the 3 recombinations 0.28 eV (22%) too high. In rev-vdW-DF2, 29 differences between them of over 0.2 eV (0.87 on average) were 58% off, and 86% had the right sign. So rev-vdW-DF2 missed our pass mark (0.2 eV and 25%, with differences under 50% off and 85% right in sign). RPBE met it. Trends between faces are barely tested. No measured case had a halogen, a precursor or a large ligand, or was on Mo or a silicide.", "A random 162 steps were searched again on PET-MAD alone, about three times as hard and from another seed. In rev-vdW-DF2 its top was over 0.1 eV lower (about 14% of a typical barrier) in 24, and that much higher in 11. Only 10 of the lower ones were converged saddles that lead to the products, and those were at most 0.5 eV lower.", "As a test of the program alone, VASP made r²SCAN+rVV10 single points on the same structures for 1099 steps of smaller fragments without spin. Its barriers differed from our DFT code's by a mean 0.004 eV (0.6% of their mean size), and by at most 0.03."], "outcome": "The top is a saddle that was converged on DFT's forces, with a negative curvature along its mode. DFT relaxations from its two sides gave the structures before and after it. Those could stop at 0.05 eV/Å, so either may be a shelf and no true minimum.", "top_above_the_reactants_eV": {"rev-vdW-DF2": 0.68, "r²SCAN+rVV10": 0.78, "optB88-vdW": 0.66, "RPBE": 0.61, "range": "0.17 eV, 25% of their mean size (0.12 eV without RPBE)"}, "top_above_the_free_molecule_eV": {"rev-vdW-DF2": -1.19, "r²SCAN+rVV10": -1.36, "optB88-vdW": -1.24, "RPBE": 0.47, "range": "1.83 eV, 172% of their mean size (0.17 eV without RPBE)", "signs": "differ, but only by RPBE's"}, "reaction_energy_eV": {"rev-vdW-DF2": -0.67, "r²SCAN+rVV10": -0.72, "optB88-vdW": -0.77, "RPBE": -0.74, "range": "0.10 eV, 14% of their mean size (0.10 eV without RPBE)", "signs": "agree"}, "rates": {"about": "By transition-state theory, at kT/h over the highest in free energy of the top and the two sides, with no tunnelling, diffusion or count of equivalent paths. Where two fragments meet, a constant is per site, and is to be multiplied by both coverages. The adsorbate's atoms vibrate harmonically on a rigid slab, with imaginary modes and those under 50 cm⁻¹ raised to that, which understates the entropy of what is loosely bound.", "°C": [200, 300, 400], "forward": {"rev-vdW-DF2_zero_point_change_to_the_top_eV": -0.23, "rev-vdW-DF2_prefactor_over_the_top_at_300_°C_per_s": "1.9e+13", "log10_rate_constant_per_s": {"rev-vdW-DF2": [8.3, 9.3, 9.9], "r²SCAN+rVV10": [7.3, 8.4, 9.2], "optB88-vdW": [8.6, 9.5, 10.1], "RPBE": [9.1, 9.9, 10.4], "range": [1.8, 1.5, 1.2], "range_without_RPBE": [1.3, 1.1, 0.9]}}, "backward": {"rev-vdW-DF2_zero_point_change_to_the_top_eV": -0.07, "rev-vdW-DF2_prefactor_over_the_top_at_300_°C_per_s": "9.5e+12", "log10_rate_constant_per_s": {"rev-vdW-DF2": [-0.8, 1.7, 3.4], "r²SCAN+rVV10": [-2.3, 0.4, 2.3], "optB88-vdW": [-1.5, 1.1, 2.9], "RPBE": [-0.7, 1.7, 3.4], "range": [1.6, 1.3, 1.1], "range_without_RPBE": [1.5, 1.3, 1.1]}}, "from_the_gas": {"about": "Of an ideal gas that is trapped at every collision, and then either leaves or takes this step, on 15 sites a nm².", "collisions_per_site_and_s_at_10_Pa": [8000.0, 7300.0, 6700.0], "log10_chance_per_collision": {"rev-vdW-DF2": [0.0, 0.0, 0.0], "r²SCAN+rVV10": [0.0, 0.0, 0.0], "optB88-vdW": [0.0, 0.0, 0.0], "RPBE": [-10.6, -9.8, -9.2], "range": [10.6, 9.8, 9.2], "range_without_RPBE": [0.0, 0.0, 0.0]}}}, "in_rev-vdW-DF2": {"apart": {"CH3NHCH2CH2N(CH3)CH3*": "N to 1 Si (×2)", "CH3N(CH3)CH2CH2NCH3*": "N to 1 Si (×2)", "H*": "H to 1 Si"}, "along_the_path": {"before": {"eV_against_the_top_on_the_structures_mesh": -0.66, "parting_N5–H6_Å": 1.04, "bonded": "N to 1 Si"}, "top": {"eV_against_the_top_on_the_structures_mesh": 0.0, "parting_N5–H6_Å": 1.49, "bonded": "N to 1 Si; H to 1 Si"}, "after": {"eV_against_the_top_on_the_structures_mesh": -0.5, "parting_N5–H6_Å": 2.58, "bonded": "N to 1 Si; H to 1 Si"}}, "at_the_top": {"bonds_to_the_slab_Å": {"N5–Si(s)": [1.85], "H6–Si(s)": [1.73]}, "own_bonds_Å": {"C1–N5": 1.47, "N5–C7": 1.47, "C7–C10": 1.53, "C10–N13": 1.47, "N13–C14": 1.47, "N13–C18": 1.47}, "bader_charge_e": -0.58, "bader_charges_e": {"C1": 0.31, "N5": -1.27, "C7": 0.32, "C10": 0.3, "N13": -0.97, "C14": 0.3, "C18": 0.3}, "work_function_eV": {"clean": 4.92, "with_it": 3.51}, "largest_move_of_a_slab_atom_Å": 0.17, "wavenumbers_cm-1": "1154i 57 92 101 118 138 170 189 193 248 261 285 298 317 399 413 466 511 541 781 847 882 912 992 1014 1025 1038 1072 1085 1092 1127 1138 1166 1173 1234 1272 1300 1323 1372 1389 1393 1408 1413 1420 1425 1427 1434 1434 1445 1446 2861 2878 2884 2895 2918 2932 2956 2962 2978 2985 2989 3019 3033", "structure_Å": "C1 0.00 0.00 2.66; H2 0.90 0.38 3.17; H3 -0.78 -0.20 3.41; H4 0.25 -0.94 2.16; N5 -0.50 0.97 1.67; H6 -1.81 0.48 1.15; C7 -0.92 2.23 2.29; H8 -1.49 2.78 1.53; H9 -1.62 1.99 3.11; C10 0.26 3.08 2.78; H11 1.20 2.70 2.34; H12 0.36 3.03 3.89; N13 0.15 4.49 2.38; C14 -1.10 5.11 2.86; H15 -1.12 6.16 2.56; H16 -1.98 4.62 2.42; H17 -1.16 5.05 3.97; C18 1.30 5.23 2.92; H19 1.23 6.29 2.62; H20 2.23 4.81 2.51; H21 1.31 5.16 4.03; Si(s) 0.27 1.03 -0.01; Si(s) -2.92 0.17 -0.13"}}, "notes": ["No barrier was sought between the gas and its adsorbed state."], "run_times": ["a search for a fragment's poses with the learned potential PET-MAD (111 atoms): 940 s on 16 vCPUs (AMD EPYC).", "a search for a step's saddles with the learned potential PET-MAD (111 atoms): 736 s on 16 vCPUs (AMD EPYC).", "rev-vdW-DF2 search for a saddle and its ends in our DFT code, with the learned potential PET-MAD choosing the steps (111 atoms): 579 s on 16 vCPUs (AMD EPYC).", "rev-vdW-DF2 relaxation of a slab in our DFT code (90 atoms): 40 s on 16 vCPUs (AMD EPYC).", "rev-vdW-DF2 single point on a slab in our DFT code, with a search for lower electronic states, 3 runs (90 to 111 atoms): 27 to 411 s each on 16 vCPUs (AMD EPYC).", "r²SCAN+rVV10 single point on a slab in our DFT code, with a search for lower electronic states, 2 runs (90 to 111 atoms): 126 to 145 s each on 16 vCPUs (AMD EPYC).", "optB88-vdW single point on a slab in our DFT code, with a search for lower electronic states, 2 runs (90 to 111 atoms): 44 to 87 s each on 16 vCPUs (AMD EPYC).", "RPBE single point on a slab in our DFT code, with a search for lower electronic states, 2 runs (90 to 111 atoms): 29 to 66 s each on 16 vCPUs (AMD EPYC).", "searches for saddles and their ends with a learned potential, and not DFT (111 atoms): 12 s on one shared H100.", "rev-vdW-DF2 force constants of an adsorbate by finite differences in our DFT code, 4 runs (111 atoms): 441 to 900 s each on 16 vCPUs (AMD EPYC)."]}